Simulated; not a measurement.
{"formula": "Mg2CdSe3", "space_group": "Cc", "property": "point defect", "of": {"defect": "Li on Cd's site"}, "method": {"name": "HSE06 supercell at one k-point, with the atoms held where r²SCAN+rVV10 left them after a search in PBEsol, and corrected for its size", "program": "VASP 6.6.1, with our DFT code for the band gap and the permittivities, and pydefect 0.10.1 for the correction", "known_error": "Only two deep acceptors' levels were checked, which were 0.06 and 0.13 eV deeper than measured; it binds localised holes less deeply than our study in r²SCAN, by up to 2 eV in the widest gaps."}, "notes": ["Charges from +1 to −1 were calculated, in a supercell of 48 atoms whose images lie 11.2 Å apart. There, at one mean-value k-point, away from Γ, VASP relaxed nine defect structures with PBEsol, and then, with r²SCAN+rVV10, the best at each charge that the defect held. A relaxation stops, often at its first step in the second functional, once it is predicted to gain under 4 meV more in the first or 8 meV in the second, and that gain is counted. One that runs out of steps may have up to 50 meV left. The size correction (after Kumagai and Oba) uses a static permittivity of 7.5.", "This Li has no valence electron left to give once the defect's charge is −1, so at +1 the further holes are on the host's atoms. Only the nearest neighbours are listed, so longer bonds may be left out.", "The remaining notes are on the crystal's structure and ground state.", "The gap in r²SCAN+rVV10 is typically 20 to 30% too narrow, by our tests."], "caution": "Some of these results are doubtful; see the notes after them.", "structure": {"cell": {"a": 7.327, "b": 12.691, "c": 7.33, "beta": 109.48}, "sites": [["Mg", "4a", 0, 0.0828, 0], ["Mg", "4a", 0.0017, 0.2488, 0.5], ["Cd", "4a", 0.0019, 0.415, 0.001], ["Se", "4a", 0.3707, 0.0874, 0.1184], ["Se", "4a", 0.373, 0.2552, 0.6287], ["Se", "4a", 0.385, 0.4168, 0.129]], "relaxed_in": "r²SCAN+rVV10", "starting_structure": "a calculated one from the Alexandria database"}, "values": {"host_band_gap_eV": 2.88, "stable_charges": null, "transition_levels": [{"charges": "+1/-1", "above_valence_band_eV": null, "below_conduction_band_eV": null}]}, "ground_state": {"method": "r²SCAN+rVV10", "program": "our DFT code", "energy_above_hull_meV_per_atom": 17, "magnetic_order": "none"}, "notes_on_the_results": {"notes": ["VASP then ran HSE06 on three of the defect's structures and on the perfect cell, with the atoms held. Those are the states that were stable in r²SCAN or might become so, and the hybrid hasn't tested any other charge. The valence-band top is the perfect cell's highest level, moved by r²SCAN's step from its k-point to the true top, and the gap of 2.9 eV is HSE06's by our DFT code.", "As the Fermi level rises through the gap, the defect's charge seems to go from +1 to −1. (+1/−1) isn't settled: at a charge of 0, the study in r²SCAN, with self-interaction taken out, traps its hole, and the hybrid binds it less than that study does, and by under 0.6 eV if at all, on a structure from that study. Whatever that state's energy, the charges +1 and −1 cross 0.49 eV above the valence-band top and 2.40 eV below the conduction-band bottom, so the acceptor level is at least that deep. The charge of +1 may not be stable at all, since the state at a charge of 0 may lie lower.", "Counting from the valence-band top, the study from r²SCAN+rVV10's energies, in the same gap, has (0/−1) at 0.80 eV. That study's energy at a charge of 0 isn't plain r²SCAN's, whose self-interaction tends to spread a carrier. The trapped hole's energy is taken from its orbital, as calculated in the same structure without that carrier.", "At a charge of −1, it has 4 Se at 2.56 Å, where Cd had 4 Se at 2.65 Å. At a charge of +1, it has 4 Se at 2.44 to 2.59 Å, where Cd had 4 Se at 2.65 Å, and lies 0.5 Å off the site, and 2 Se atoms have moved 0.9 to 1.0 Å off their sites, and two Se have formed a bond of 2.43 Å.", "With self-interaction taken out, the study in r²SCAN traps a hole 0.80 eV from the valence-band top, at a charge of 0. Methods can differ by half an eV or more on such a carrier, even on one structure.", "These further numbers aren't settled. A state at a charge of 0 isn't counted, since a carrier is bound less than in r²SCAN with its self-interaction taken out. If it is counted, then by HSE06's own states, at +1, 0 and −1, the metastable (0/−1) lies 0.33 eV above the valence-band top. The energy of so spread a hole depends on the cell. At its one k-point, the perfect crystal's highest filled level lies 0.04 eV below the valence-band top, and the hole gains up to 0.10 eV by exchange with itself.", "No starting structure put a second hole into the first one's distortion, so a state with two may lie lower than any here, which would deepen its level or add one.", "HSE06 often makes so wide a gap too narrow, by a few tenths of an eV or, in the widest, by over 2 eV, so levels may lie further from one edge or both than is given, and one just inside the true gap may be missed."]}, "run_times": {"this_property": ["Our DFT code, r²SCAN single point, 2 runs (12 atoms): 19 s (36 k-points) and 56 s (5×5×5 k-mesh) on 4 vCPUs (Intel Xeon).", "Our DFT code, r²SCAN single point with band energies, 2 runs (12 atoms, 36 k-points): 28 s (bands at 13 k-points) and 73 s (bands at 78 k-points) on 4 vCPUs (Intel Xeon).", "Our DFT code, HSE06 single point with band energies (12 atoms, 36 k-points, bands at 1 k-point): 2.1 min on 16 vCPUs (AMD EPYC).", "Our DFT code, r²SCAN single point with band energies (12 atoms, 4×4×4 k-mesh, bands at 4 k-points): 20 s on 4 vCPUs (AMD EPYC).", "Our DFT code, r²SCAN DFPT Γ-point phonons, permittivity and Born charges with their ground state (12 atoms, 60 k-points, further k-points of its own for the field's response): 1.8 min on 16 vCPUs (AMD EPYC).", "pydefect, finite-size charge corrections, 15 runs: 2 to 3 s each on 4 vCPUs (AMD EPYC), summing to 37 s.", "Its runs, timed or not, include those on the perfect crystal, and the semilocal search for the defect's structures."]}}